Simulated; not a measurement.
{"formula": "C6H7O3F", "space_group": "P1", "property": "band gap", "method": {"name": "HSE06, without phonons or spin–orbit coupling, but for the values that name the coupling", "program": "dft", "known_error": "In our tests on crystals of molecules or rare-gas atoms, HSE06's gap was 2 to 4.6 eV narrower than our G₀W₀'s and 3.8 narrower than one measured band gap, though 0.3 above one edge of absorption."}, "notes": ["Coordinates of k are in the reciprocal axes of the conventional cell."], "values": {"band_gap_eV": 6.77, "gap_type": "indirect", "valence_top_at": "zone-boundary point k = (0.5, 0.5, 0.5)", "conduction_bottom_at": "zone-boundary point k = (0.5, 0.5, 0)", "least_direct_gap_eV": 6.84, "least_direct_gap_at": "zone-boundary point k = (0.5, 0.5, 0)", "band_gap_with_spin_orbit_eV": 6.77}, "structure": {"cell": {"a": 5.076, "b": 5.162, "c": 5.999, "alpha": 68.4, "beta": 67.31, "gamma": 80.18}, "sites": [["C", "1a", 0, 0, 0], ["C", "1a", 0.0142, 0.7435, 0.4496], ["C", "1a", 0.2615, 0.1409, 0.7739], ["C", "1a", 0.3267, 0.753, 0.2686], ["C", "1a", 0.3555, 0.7049, 0.0188], ["C", "1a", 0.9917, 0.0282, 0.2497], ["H", "1a", 0.2393, 0.1719, 0.5919], ["H", "1a", 0.3109, 0.3346, 0.7804], ["H", "1a", 0.4682, 0.5106, -0.0005], ["H", "1a", 0.4998, 0.6604, 0.3406], ["H", "1a", 0.7993, 0.056, 0.9653], ["H", "1a", 0.8514, 0.1949, 0.3066], ["H", "1a", 0.9987, 0.7697, 0.626], ["O", "1a", 0.0769, 0.7118, 0.0155], ["O", "1a", 0.2899, 0.0542, 0.2198], ["O", "1a", 0.4895, 0.9345, 0.8027], ["F", "1a", 0.8423, 0.5253, 0.5167]], "relaxed_in": "r²SCAN+rVV10", "starting_structure": "a measured one from the Crystallography Open Database"}, "ground_state": {"method": "r²SCAN+rVV10", "program": "dft", "energy_above_hull_meV_per_atom": 404, "band_gap_eV": 5.41, "magnetic_order": "none"}, "notes_on_the_results": {"notes": ["Spin–orbit coupling doesn't change the gap in r²SCAN on this structure, and so is taken not to change HSE06's.", "The remaining notes are on the crystal's structure and ground state.", "Its volume ends 6% smaller than in the measured structure from which it began. The calculation leaves out thermal and zero-point expansion.", "Another structure of this formula, a measured one (COD 7152128) in space group P2_12_12_1, made of separate C₆H₇O₃F molecules whose atoms are bonded differently, lies 29 meV per atom below the crystal."]}, "run_times": {"this_property": ["HSE06 single point with band energies (17 atoms, 45 k-points, bands at 7 k-points): 39 s on 16 vCPUs (Intel Xeon).", "r²SCAN single point (17 atoms, 72 k-points): 9 s on 4 vCPUs (Intel Xeon).", "r²SCAN single point (17 atoms, 294 k-points): 6 s on 16 vCPUs (AMD EPYC).", "r²SCAN single point with band energies (17 atoms, 72 k-points, bands at 198 k-points): 18 s on 16 vCPUs (Intel Xeon).", "r²SCAN single point with band energies (17 atoms, 72 k-points, bands at 15 k-points): 13 s on 4 vCPUs (Intel Xeon).", "r²SCAN+SOC single point with band energies (17 atoms, 72 k-points, with a search for the band edges over many further k-points): 14 s on 16 vCPUs (AMD EPYC).", "Together these used 22 vCPU-minutes.", "Of these, the runs added for a study of the band edges with spin–orbit coupling (methods run: r²SCAN, r²SCAN+SOC) used 12 vCPU-minutes.", "A calculation may also rest on runs that weren't added for it."]}}